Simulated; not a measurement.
{"formula": "Hf3Pd4Bi2Sb2", "space_group": "I-42m", "property": "phonon spectrum", "method": {"name": "harmonic phonons by finite displacements in r²SCAN", "program": "The DFT code for the forces and phonopy 4.13 for the interpolation, with our own scripts for the force constants and sums", "known_error": "In our tests of r²SCAN on insulators without moments, the highest optical frequency at Γ, without any longitudinal shift, was typically 1.3% from the measured one (91 crystals) and the entropy at 298 K 1.2% (62), with nine in ten within about 6 and 4%, but one soft polar mode was 30% too low."}, "notes": ["The force constants are from frozen waves at 4 distinct wavevectors, on a superlattice that is at least 12 Å across.", "The LO–TO splitting is from Born charges and ε∞ found by perturbation theory with r²SCAN.", "The sums over the modes are given whether or not the crystal survives to each temperature, and leave out anharmonicity and thermal expansion.", "An instability between the calculated wavevectors could be missed, as could a weak one to a uniform strain.", "The Debye temperature is that of a Debye spectrum with the same mean frequency, and can lie far from the usual one, which rests on the sound waves.", "The dispersion's lines are in the reciprocal axes of the conventional cell, and run from Γ up to the wave that doubles the primitive cell. A point with * is interpolated, which is least sure for the lowest branches, and can make a real mode imaginary. At ζ = 0 the longitudinal modes have their shift for that direction.", "Wavevectors q are in the reciprocal axes of the conventional cell.", "The vibrations are calculated without spin–orbit coupling, which can shift them with such heavy atoms.", "The remaining notes are on the crystal's structure and ground state.", "Without spin–orbit coupling, the gap in r²SCAN of a compound of Pb, Bi or Po can be far wider than the real one, as it is in PbTe and Bi₂Te₃."], "values": {"has_imaginary_modes": false, "highest_frequency_cm-1": 199, "optical_frequencies_at_gamma_cm-1": [73, 73, 95, 95, 95, 96, 101, 102, 102, 111, 111, 112, 116, 116, 124, 143, 152, 152, 163, 165, 165, 176, 178, 178, 182, 186, 192, 192, 197, 197], "frequencies_at_zone_boundary_cm-1": {"q = (0, 0, 1)": [43, 43, 61, 61, 79, 79, 89, 90, 91, 95, 105, 109, 109, 112, 112, 114, 116, 126, 126, 149, 149, 165, 165, 177, 179, 179, 180, 182, 191, 191, 195, 196, 196], "q = (1/2, 1/2, 0)": [43, 55, 60, 67, 72, 77, 78, 85, 90, 99, 109, 112, 114, 118, 118, 122, 130, 134, 140, 143, 146, 165, 166, 172, 176, 177, 180, 185, 188, 190, 192, 194, 194], "q = (1/2, 0, 1/2)": [45, 57, 61, 63, 70, 81, 86, 92, 96, 101, 104, 106, 107, 115, 120, 122, 125, 129, 129, 137, 149, 163, 168, 174, 177, 179, 181, 182, 184, 192, 194, 196, 199]}, "dispersion_cm-1": {"(ζ, 0, 0)": {"ζ = 0": [0, 0, 0, 73, 73, 95, 95, 95, 96, 101, 102, 102, 111, 111, 112, 116, 117, 124, 143, 152, 153, 163, 165, 165, 176, 178, 182, 185, 186, 191, 196, 197, 197], "ζ = 1/2*": [50, 53, 55, 66, 74, 79, 83, 94, 96, 97, 105, 106, 115, 115, 116, 123, 126, 128, 132, 133, 152, 161, 170, 173, 178, 179, 180, 183, 183, 193, 194, 195, 199], "ζ = 1": [43, 43, 61, 61, 79, 79, 89, 90, 91, 95, 105, 109, 109, 112, 112, 114, 116, 126, 126, 149, 149, 165, 165, 177, 179, 179, 180, 182, 191, 191, 195, 196, 196]}, "(ζ, ζ, 0)": {"ζ = 0": [0, 0, 0, 73, 73, 95, 95, 95, 96, 101, 102, 102, 111, 111, 112, 116, 117, 124, 143, 152, 153, 163, 165, 165, 176, 178, 182, 185, 186, 191, 196, 197, 197], "ζ = 1/4*": [31, 38, 65, 67, 73, 77, 89, 90, 94, 100, 103, 106, 109, 114, 118, 122, 125, 126, 140, 148, 150, 163, 166, 169, 176, 179, 181, 182, 188, 192, 193, 195, 197], "ζ = 1/2": [43, 55, 60, 67, 72, 77, 78, 85, 90, 99, 109, 112, 114, 118, 118, 122, 130, 134, 140, 143, 146, 165, 166, 172, 176, 177, 180, 185, 188, 190, 192, 194, 194]}, "(0, 0, ζ)": {"ζ = 0": [0, 0, 0, 73, 73, 95, 95, 95, 96, 101, 102, 102, 111, 111, 112, 116, 116, 124, 144, 152, 152, 163, 165, 167, 176, 178, 178, 182, 191, 191, 196, 197, 197], "ζ = 1/2*": [27, 27, 49, 69, 69, 85, 85, 92, 94, 104, 107, 107, 108, 111, 111, 119, 122, 122, 131, 151, 151, 163, 163, 176, 179, 179, 179, 181, 191, 191, 196, 197, 197], "ζ = 1": [43, 43, 61, 61, 79, 79, 89, 90, 91, 95, 105, 109, 109, 112, 112, 114, 116, 126, 126, 149, 149, 165, 165, 177, 179, 179, 180, 182, 191, 191, 195, 196, 196]}}, "density_of_states": {"bin_width_cm-1": 10, "percent_of_modes": [0, 0, 1, 1, 3, 2, 5, 5, 6, 6, 6, 11, 9, 4, 4, 1, 6, 9, 9, 12]}, "mean_frequency_cm-1": 129, "mean_frequency_by_element_cm-1": {"Hf": 119, "Pd": 148, "Bi": 99, "Sb": 139}, "debye_temperature_of_the_mean_frequency_K": 248, "widest_gap_cm-1": 8, "branch_groups": [{"branches": 21, "range_cm-1": [0, 153], "kinetic_energy_percent": {"Hf": 36, "Bi": 26, "Pd": 22, "Sb": 17}}, {"branches": 12, "range_cm-1": [161, 199], "kinetic_energy_percent": {"Pd": 62, "Sb": 20, "Hf": 13}}], "zero_point_energy_meV_per_atom": 24.1, "vibrational_free_energy_meV_per_atom": {"50 K": 23, "100 K": 18, "200 K": -6, "298 K": -41, "600 K": -193, "1000 K": -455}, "vibrational_entropy_J_per_K_mol_atoms": {"50 K": 5.1, "100 K": 15.1, "200 K": 29.8, "298 K": 39.2, "600 K": 56.3, "1000 K": 69.0}, "isochoric_heat_capacity_J_per_K_mol_atoms": {"50 K": 9.8, "100 K": 18.6, "200 K": 23.0, "298 K": 24.1, "600 K": 24.7, "1000 K": 24.9}, "isochoric_specific_heat_at_298_K_J_per_g_K": 0.163, "mean_on_site_force_constant_N_per_m": {"Hf": 163, "Pd": 151, "Bi": 138, "Sb": 155}, "rms_displacement_along_one_axis_at_298_K_Å": {"Hf": 0.073, "Pd": 0.079, "Bi": 0.081, "Sb": 0.077}, "rms_displacement_along_one_axis_at_0_K_Å": {"Hf": 0.031, "Pd": 0.036, "Bi": 0.031, "Sb": 0.034}, "rms_displacement_by_axis_at_298_K_Å": {"Hf": {"c": 0.073, "perpendicular to c": 0.072}, "Pd": {"c": 0.079, "perpendicular to c": 0.079}, "Bi": {"c": 0.071, "perpendicular to c": 0.086}, "Sb": {"c": 0.085, "perpendicular to c": 0.072}}}, "structure": {"cell": {"a": 6.366, "c": 12.676}, "sites": [["Hf", "2a", 0, 0, 0], ["Hf", "4d", 0, 0.5, 0.25], ["Pd", "8i", 0.2375, 0.2375, 0.1334], ["Bi", "4c", 0, 0.5, 0], ["Sb", "4e", 0, 0, 0.2608]], "relaxed_in": "r²SCAN", "starting_structure": "a calculated one from the Open Quantum Materials Database"}, "ground_state": {"method": "r²SCAN", "program": "dft", "energy_above_hull_meV_per_atom": 0, "magnetic_order": "none"}, "notes_on_the_results": {"notes": ["The optical frequencies at Γ are without the shift of the longitudinal modes, which takes none above the highest.", "The zone's boundary is listed only where a wave doubles the cell. The softest mode there has 35% of its kinetic energy on Bi, 28% on Hf, 25% on Pd and 13% on Sb, and moves the atoms mostly perpendicular to c."]}, "run_times": {"this_property": ["r²SCAN single point (11 atoms, 256 k-points): 53 s on 4 vCPUs (Intel Xeon).", "r²SCAN single point, 45 runs: from 33 s (11 atoms, 256 k-points) to 4.2 min (22 atoms, 128 k-points) on 16 vCPUs, summing to 84 min.", "r²SCAN DFPT permittivity and Born charges with their ground state (11 atoms, 5×5×5 k-mesh, further k-points of its own for the field's response): 2.8 min on 16 vCPUs (Intel Xeon).", "phonopy, phonon spectrum and thermal properties from given force constants (11 atoms): 3 s on 4 vCPUs (AMD EPYC).", "phonopy, phonon density of states from given force constants (11 atoms): 2 s on 4 vCPUs (AMD EPYC).", "phonopy, phonon dispersion from given force constants (11 atoms): 1 s on 4 vCPUs (AMD EPYC).", "Together these used 23 vCPU-hours."]}}